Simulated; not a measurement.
{"formula": "La3RuSn", "space_group": "P-1", "property": "electric field gradients and quadrupole couplings", "method": {"name": "r²SCAN", "program": "dft", "known_error": "In our tests on 74 crystals, 83 quadrupole couplings of various elements lay typically 10% from the measured ones, and within 25% four times in five, though small ones can be far off."}, "notes": ["The gradients are for atoms at rest. Vzz is the tensor's principal value of largest size. A coupling is the size of eQVzz/h, for the isotope's tabulated quadrupole moment Q (Stone, IAEA, INDC(NDS)-0833, 2021). A site's number counts its element's sites in the structure's order.", "Spin–orbit coupling is left out, which can move the gradients at and beside Sn. In our tests it moved some heavy elements' by next to nothing, and Bi's in Bi₂Se₃ by over half."], "caution": "Some of these results are doubtful; see the notes after them.", "structure": {"cell": {"a": 6.156, "b": 7.011, "c": 6.989, "alpha": 85.48, "beta": 79.58, "gamma": 87.88}, "sites": [["La", "2i", 0.1397, 0.2077, 0.3525], ["La", "2i", 0.3215, 0.043, 0.8225], ["La", "2i", 0.3449, 0.524, 0.7694], ["Ru", "2i", 0.3707, 0.8137, 0.5282], ["Sn", "2i", 0.1583, 0.715, 0.2133]], "relaxed_in": "r²SCAN", "starting_structure": "a calculated one from the Alexandria database"}, "values": {"sites": {"La1": {"Vzz_1e21_V_per_m2": 4.26, "asymmetry": 0.95, "Vzz_axis": "at 77° to its shortest bond (to Ru)", "isotope": "139La", "quadrupole_coupling_size_MHz": 21.2, "highest_NQR_line_MHz": 4.1}, "La2": {"Vzz_1e21_V_per_m2": 15.1, "asymmetry": 0.64, "Vzz_axis": "at 15° to its shortest bond (to Ru)", "isotope": "139La", "quadrupole_coupling_size_MHz": 75.3, "highest_NQR_line_MHz": 15.5}, "La3": {"Vzz_1e21_V_per_m2": 22.3, "asymmetry": 0.25, "Vzz_axis": "towards a neighbouring Ru", "isotope": "139La", "quadrupole_coupling_size_MHz": 111, "highest_NQR_line_MHz": 23.6}, "Ru": {"Vzz_1e21_V_per_m2": -13.4, "asymmetry": 0.83, "isotope": "101Ru", "quadrupole_coupling_size_MHz": 149, "highest_NQR_line_MHz": 40.6}, "Sn": {"Vzz_1e21_V_per_m2": 5.86, "asymmetry": 0.39}}}, "ground_state": {"method": "r²SCAN", "program": "dft", "energy_above_hull_meV_per_atom": 56, "magnetic_order": "none"}, "notes_on_the_results": {"notes": ["At Ru and Sn, a coarser mesh of k-points may change the gradient by up to a quarter, or by 0.04 × 10²¹ V/m² where it is small.", "Where the asymmetry is near 1, Vzz's sign and axis say little.", "The remaining notes are on the crystal's structure and ground state.", "The crystal lies 56 meV per atom above another structure of this formula, one built by analogy with a form of La₃RhSn, in space group Pnma."]}, "run_times": {"this_property": ["r²SCAN single point with electric field gradients, 2 runs (10 atoms): 73 s (672 k-points) and 1.8 min (1,404 k-points) on 16 vCPUs (Intel Xeon)."]}}